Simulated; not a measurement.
{"formula": "TlCrHfSe4", "space_group": "P2/m", "property": "band gap", "method": {"name": "HSE06, without phonons or spin–orbit coupling, but for the values that name the coupling", "program": "dft", "known_error": "In our tests on 44 magnetic insulators of 3d metals, HSE06 missed the measured gap, mostly an edge of absorption, by 0.7 eV on average, and was usually too wide."}, "notes": ["Whether the gap is direct is judged in the zone of the magnetic cell, which is twice as large as the crystal's primitive cell and folds its bands.", "HSE06 can open a false gap in a magnetic chalcogenide, pnictide or intermetallic compound of V, Cr, Fe, Co or Ni that is really a metal, or make a real gap far too wide: in one of our tests three times the measured one.", "That is with the moments along c, and is only an estimate, since a magnet's band edges may be other states in the two methods.", "The remaining notes are on the crystal's structure and ground state.", "r²SCAN+rVV10 can choose the wrong magnetic order, or give one to a crystal that really has none."], "values": {"band_gap_eV": 1.19, "gap_type": "direct", "least_direct_gap_eV": 1.19, "band_gap_with_spin_orbit_eV": 1.05}, "structure": {"cell": {"a": 6.386, "b": 3.762, "c": 7.9, "beta": 91.41}, "sites": [["Tl", "1a", 0, 0, 0], ["Cr", "1c", 0, 0, 0.5], ["Hf", "1h", 0.5, 0.5, 0.5], ["Se", "2m", 0.3337, 0, 0.693], ["Se", "2n", 0.1481, 0.5, 0.3166]], "relaxed_in": "r²SCAN+rVV10", "starting_structure": "a calculated one, made by putting other elements into a structure from the Materials Project or the Crystallography Open Database and relaxing it with the learned potential PET-OMat"}, "ground_state": {"method": "r²SCAN+rVV10", "program": "dft", "energy_above_hull_meV_per_atom": 17, "band_gap_eV": 0.84, "band_gap_with_spin_orbit_eV": 0.7, "magnetic_order": "antiferromagnetic"}, "notes_on_the_results": {"notes": ["The gap with spin–orbit coupling is HSE06's, less the 0.14 eV that the coupling takes from the gap in r²SCAN+rVV10 on this structure."]}, "run_times": {"this_property": ["HSE06 single point with band energies, 2 runs (14 atoms, 24 k-points, bands at 5 k-points, spin-polarised): 99 s to 2.3 min each on 16 vCPUs (Intel Xeon).", "PBEsol+U single point, 6 runs (14 atoms, 8 k-points, spin-polarised): 15 to 35 s each on 4 vCPUs (Intel Xeon), summing to 2.8 min.", "PBEsol+U search for the lowest filling of the orbitals (14 atoms, 8 k-points, spin-polarised, light settings): 24 s on 4 vCPUs (Intel Xeon).", "Together these used 77 vCPU-minutes."]}}